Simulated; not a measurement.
{"formula": "LiCl", "space_group": "Fm-3m", "property": "the optical frequencies, with the atoms that move in each", "method": {"name": "lattice dynamics at Γ, starting from the crystal as relaxed in BEEF-vdW", "program": "VASP 6.6.1", "run_in": "BEEF-vdW", "as_run": ["VASP calculated the vibrations at Γ from displacements in BEEF-vdW, for the relaxed crystal."], "in_general": "The harmonic frequencies at the zone centre of the primitive cell are calculated in the ground state's own method and magnetic order, for a metal or an insulator. They leave out the longitudinal shift, anharmonicity and the rest of the zone, so they can't show that a crystal is stable. Against 15 or more crystals' measurements, r²SCAN's and HSE06's highest frequency was typically 2 or 3% off, more if soft. Our DFT code gives the force constants, or VASP the forces on displaced atoms, from which our own scripts take them. The scripts impose the crystal's symmetry and the acoustic sum rule, and find the modes."}, "notes": ["VASP calculated the vibrations at Γ from displacements in BEEF-vdW, for the relaxed crystal."], "structure": {"cell": {"a": 5.149}, "sites": [["Li", "4a", 0, 0, 0], ["Cl", "4b", 0.5, 0.5, 0.5]], "relaxed_in": "BEEF-vdW", "starting_structure": "a measured one from the Crystallography Open Database"}, "values": {"lowest_optical_vibration_at_Γ_in_cm⁻¹": 168, "highest_vibration_at_Γ_without_the_longitudinal_shift_in_cm⁻¹": 168}, "notes_on_the_results": {"notes": ["Optical vibrations at Γ in cm⁻¹: 168 (×3). Its kinetic energy is 84% Li and 16% Cl. In a polar crystal these are the transverse frequencies.", "Each element's frequency in cm⁻¹, if one of its atoms moved in every primitive cell, all in step, with the other atoms held, as a root mean square over sites and directions: Li 154 and Cl 68. That leaves out the forces between an atom and its own copies, the nearest 3.6 Å away, so an atom that moved alone could be far faster. The root mean square of all the frequencies at Γ, with the three acoustic ones as zero, is 119 cm⁻¹."]}, "run_times": {"this_calculation": ["VASP, BEEF-vdW forces in one displaced cell for Γ phonons, 4 runs (2 atoms, 7×7×7 k-mesh): 12 to 19 s each on 16 vCPUs, summing to 65 s."]}}